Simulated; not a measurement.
{"formula": "C2H2Cu3I2N3", "space_group": "P2/c", "property": "Bader charges", "method": {"name": "r²SCAN+rVV10, with Bader's analysis of the density", "program": "our DFT code", "known_error": "In our tests on over 100 crystals, our DFT code's and VASP's mean charges of an element differed by 0.01 e in the median, and by about 0.3 e at most, in perchlorates, where our DFT code's match a calculation with all the electrons."}, "notes": ["Sites are numbered by element in the order of the structure's list, and are given only where an element's atoms differ by 0.05 e or more.", "A Bader charge is not an oxidation state: in a salt it's usually smaller, and in an alloy it also counts how the atoms share the space.", "Our own script averages the atoms' charges, and gives any maximum of the density on a bond between two like atoms of a non-metal or metalloid to those atoms.", "The values leave out spin–orbit coupling.", "The remaining notes are on the crystal's structure and ground state.", "r²SCAN binds monovalent Cu in halides too weakly against divalent Cu and the metal, by 0.3 to 0.5 eV for each Cu atom in our tests against measurement. So it makes the real CuCl, CuBr and CuI unstable, and halides with less Cu too stable.", "r²SCAN+rVV10 puts Cu's and Ag's filled d levels too high, so such a compound's gap is typically 0.6 to 1.1 eV too narrow, and can close."], "structure": {"cell": {"a": 9.531, "b": 4.024, "c": 21.375, "beta": 106.56}, "sites": [["Cu", "2a", 0, 0, 0], ["Cu", "2e", 0, 0.4791, 0.25], ["Cu", "4g", 0.3646, 0.3489, 0.3289], ["Cu", "4g", 0.4605, 0.1555, 0.663], ["C", "4g", 0.0156, 0.3242, 0.1204], ["C", "4g", 0.2038, 0.1854, 0.4274], ["N", "4g", 0.0632, 0.405, 0.3399], ["N", "4g", 0.0676, 0.184, 0.4351], ["N", "4g", 0.2051, 0.3166, 0.371], ["H", "4g", 0.1319, 0.3646, 0.1312], ["H", "4g", 0.3003, 0.0914, 0.4627], ["I", "4g", 0.2883, 0.1591, 0.7438], ["I", "4g", 0.386, 0.3416, 0.0819]], "relaxed_in": "r²SCAN+rVV10", "starting_structure": "a measured one from the Crystallography Open Database"}, "values": {"mean_charges_e": {"Cu": 0.47, "C": 1.06, "N": -1.0, "H": 0.14, "I": -0.4}, "charges_of_unlike_sites_e": {"Cu1": 0.61, "Cu2": 0.62, "Cu3": 0.45, "Cu4": 0.34, "N1": -0.85, "N2": -1.33, "N3": -0.83}, "mean_basin_volumes_Å3": {"Cu": 16.1, "C": 8.9, "N": 13.2, "H": 5.8, "I": 39.6}}, "ground_state": {"method": "r²SCAN+rVV10", "program": "our DFT code", "energy_above_hull_meV_per_atom": 155, "magnetic_order": "none"}, "run_times": {"this_property": ["Our DFT code, r²SCAN+rVV10 single point with Bader charges (48 atoms, 60 k-points): 82 s on 16 vCPUs (AMD EPYC)."]}}